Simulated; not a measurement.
{"formula": "HfZrP", "space_group": "Pnma", "property": "plasma frequency and Fermi velocity", "method": {"name": "r²SCAN", "program": "The DFT code and BoltzTraP2 26.3.1", "known_error": "In our tests on 28 metals, its plasma frequencies missed the measured ones by 13% in the median and were mostly too high, most of all in the magnets Fe and FeSn, at 1.7 and 2.6 times the measured."}, "notes": ["BoltzTraP2 interpolated the bands from 420 irreducible k-points. The sums over the Fermi surface are at 300 K, without spin–orbit coupling. The plasma frequency is Drude's, unscreened. All electrons are taken to have one mean free path λ, which isn't calculated. Correlations that make electrons heavier are left out."], "values": {"plasma_frequency_eV": 3.02, "rms_fermi_velocity_1e5_m_per_s": 3.29, "resistivity_times_mean_free_path_1e-16_ohm_m2": 18.6, "lowest_plasma_frequency_eV": 2.24, "highest_plasma_frequency_eV": 3.85, "resistivity_times_mean_free_path_along_best_axis_1e-16_ohm_m2": 11.7, "resistivity_times_mean_free_path_along_worst_axis_1e-16_ohm_m2": 30.3}, "structure": {"cell": {"a": 7.082, "b": 3.563, "c": 8.765}, "sites": [["Hf", "4c", 0.1497, 0.25, 0.0613], ["Zr", "4c", 0.0143, 0.25, 0.674], ["P", "4c", 0.2775, 0.25, 0.3498]], "relaxed_in": "r²SCAN", "starting_structure": "a calculated one from the Alexandria database"}, "ground_state": {"method": "r²SCAN", "program": "dft", "energy_above_hull_meV_per_atom": 12, "magnetic_order": "none"}, "notes_on_the_results": {"notes": ["The plasma frequency is 3.85 eV along b, 2.73 along c and 2.24 along a, with a root mean square of 3.02. On their own k-mesh, these sums have 0.59 states per eV and atom at the Fermi level.", "The resistivity times λ is 11.7 × 10⁻¹⁶ Ω m² along b, 23.4 along c and 30.3 along a, with a harmonic mean of 18.6."]}, "run_times": {"this_property": ["r²SCAN single point with band energies, 5 runs (12 atoms, 192 k-points): from 9 s (bands at 69 k-points) to 23 s (bands at 420 k-points) on 16 vCPUs (AMD EPYC), summing to 90 s.", "BoltzTraP2, band interpolation and Boltzmann transport, 3 runs (12 atoms): from 3 s (6 bands, 69 irreducible k-points) to 4 s (9 bands, 180 irreducible k-points) on 4 vCPUs (AMD EPYC), summing to 10 s.", "Together these used 25 vCPU-minutes."]}}